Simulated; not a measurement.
{"formula": "Tl4Ta2S11", "space_group": "P-1", "property": "relaxed structure and ground state", "method": {"name": "r²SCANh", "program": "dft", "in_general": "The crystal is relaxed with density functional theory in a plane-wave PAW code, using r²SCANh, a hybrid of r²SCAN with a tenth of exact exchange, with spin. DFT starts from a learned potential's guess (PET-MAD or PET-OMat) where that lies near the starting structure, and from the starting structure too where the guess goes far. A few collinear magnetic orders are tried wherever a moment survives, and the relaxation keeps the starting symmetry unless such an order lowers it. All this is at 0 K, for perfectly ordered crystals, without zero-point energy, spin–orbit coupling, a Hubbard U or long-range dispersion forces. Here r²SCAN relaxes each crystal first and searches its magnetic orders. r²SCANh then relaxes it again on a coarser k-mesh, and its energy is corrected to the usual mesh by the change that r²SCAN shows between the two. That leaves an error of about 2 meV per atom in an insulator, and up to 20 in a metal. Where both functionals give a crystal no moments and a gap of over 0.15 eV, and r²SCAN shows that the coarser mesh displaces its structure, that is corrected in the same way.", "caveats": ["Spin–orbit coupling, which is left out, may narrow this gap. In our tests on 202 insulators with thallium, pooled over methods from PBE and r²SCAN to hybrids and G₀W₀, it took 0.15 eV off the gap in the median, and up to 1.0."]}, "values": {"volume_Å3_per_atom": 26.88, "density_g_per_cm3": 5.57, "formation_energy_eV_per_atom": -0.698, "band_gap_eV": 2.27, "least_direct_gap_eV": 2.32, "magnetic_order": "none"}, "structure": {"cell": {"a": 8.007, "b": 9.04, "c": 13.316, "alpha": 72.17, "beta": 88.99, "gamma": 85.06}, "sites": [["Tl", "2i", 0.0017, 0.2723, 0.3845], ["Tl", "2i", 0.2584, 0.5812, 0.9141], ["Tl", "2i", 0.2847, 0.0355, 0.9281], ["Tl", "2i", 0.444, 0.2383, 0.5259], ["Ta", "2i", 0.162, 0.8889, 0.3094], ["Ta", "2i", 0.3749, 0.6368, 0.1947], ["S", "2i", 0.022, 0.3173, 0.6176], ["S", "2i", 0.0913, 0.9329, 0.7511], ["S", "2i", 0.1059, 0.5701, 0.1492], ["S", "2i", 0.1096, 0.806, 0.1289], ["S", "2i", 0.1285, 0.136, 0.1689], ["S", "2i", 0.2262, 0.9563, 0.4549], ["S", "2i", 0.228, 0.6017, 0.3881], ["S", "2i", 0.3964, 0.5092, 0.6869], ["S", "2i", 0.4547, 0.3569, 0.255], ["S", "2i", 0.4524, 0.8673, 0.244], ["S", "2i", 0.4949, 0.2947, 0.9659]], "relaxed_in": "r²SCANh", "starting_structure": "a measured one from the Crystallography Open Database", "before_relaxation": {"space_group": "P-1", "cell": {"a": 7.837, "b": 8.902, "c": 13.176, "alpha": 72.69, "beta": 88.74, "gamma": 85.67}, "sites": [["Tl", "2i", 0.0016, 0.2809, 0.382], ["Tl", "2i", 0.249, 0.5836, 0.9148], ["Tl", "2i", 0.2805, 0.0342, 0.9317], ["Tl", "2i", 0.4362, 0.2377, 0.5264], ["Ta", "2i", 0.1626, 0.8912, 0.3095], ["Ta", "2i", 0.3792, 0.6347, 0.1955], ["S", "2i", 0.027, 0.3195, 0.6167], ["S", "2i", 0.0966, 0.9327, 0.7501], ["S", "2i", 0.104, 0.5601, 0.1519], ["S", "2i", 0.107, 0.8018, 0.13], ["S", "2i", 0.1286, 0.1423, 0.1677], ["S", "2i", 0.2274, 0.9607, 0.4554], ["S", "2i", 0.2299, 0.5995, 0.3903], ["S", "2i", 0.3858, 0.5087, 0.6865], ["S", "2i", 0.4588, 0.3504, 0.2578], ["S", "2i", 0.4595, 0.8722, 0.243], ["S", "2i", 0.4888, 0.2976, 0.967]]}}, "measured": ["Measured at an unlisted temperature: a = 7.837 Å, b = 8.902 Å, c = 13.176 Å, α = 72.69°, β = 88.74° and γ = 85.67° (Teske and Bensch, Zeitschrift für anorganische und allgemeine Chemie 627, 385, 2001; COD 1535383). The relaxed volume is 4.5% larger. In the measured cell, the relaxed fractional coordinates put every atom within 0.09 Å of its measured place."], "notes_on_the_results": {"notes": ["Relaxed Tl₄Ta₂S₁₁: space group P-1, 34 atoms in the primitive cell, 26.88 Å³ per atom, 5.57 g/cm³", "Neighbours: Tl1 and Tl4 have 9 S at 3.01 to 3.71 Å [more S from 3.93 Å]. Tl2 has 7 S at 2.98 to 3.54 Å [1 more S at 3.79 Å]. Tl3 has 6 S at 3.06 to 3.35 Å [1 more S at 3.76 Å]. Ta1 and Ta2 have 7 S at 2.28 to 2.78 Å [distorted TaS₇ pentagonal bipyramid]. S1 has 1 S at 2.07 Å, 1 Ta at 2.43 Å (S–S–Ta 67°) and 3 Tl (1 at 3.26, 1 at 3.66 and 1 at 3.69 Å). S2, S3 and S8 have 1 S at 2.07 to 2.08 Å, 1 Ta at 2.42 to 2.46 Å (S–S–Ta 64 to 67°) and 3 Tl at 3.10 to 3.59 Å. S4 has 1 S at 2.07 Å, 2 Ta at 2.51 and 2.78 Å and 2 Tl at 3.22 and 3.35 Å. S5 has 1 S at 2.08 Å, 1 Ta at 2.43 Å (S–S–Ta 66°) and 1 Tl at 3.55 Å. S6 has 1 Ta at 2.28 Å and 4 Tl (3 at 3.01 to 3.16 and 1 at 3.57 Å). S7 has 1 S at 2.07 Å, 2 Ta at 2.50 and 2.75 Å and 3 Tl (1 at 3.47, 1 at 3.55 and 1 at 3.63 Å). S9 has 1 S at 2.08 Å, 1 Ta at 2.44 Å (S–S–Ta 65°) and 2 Tl at 3.15 and 3.44 Å. S10 has 2 Ta at 2.48 and 2.50 Å (87° apart) and 2 Tl at 3.02 and 3.06 Å. S11 has 1 Ta at 2.29 Å and 4 Tl at 2.98 to 3.26 Å. The shortest Ta–Ta distance is 3.43 Å, Tl–Ta 3.76 Å and Tl–Tl 3.88 Å.", "Formation energy: −0.698 eV per atom, from hcp Tl (space group P6_3/mmc), bcc Ta (space group Im-3m) and orthorhombic S₈ (space group Fddd).", "Magnetism: no moments.", "r²SCAN had relaxed the crystal to 26.78 Å³ per atom.", "Band gap (r²SCANh): 2.27 eV, indirect, from a point near k = (−0.16, 0.22, 0.05) to the zone-boundary point k = (0, 0, 0.5). The least direct gap is 2.32 eV, at a point near k = (0.15, −0.18, 0.05). Spin–orbit coupling, which is left out, may narrow this gap. In our tests on 202 insulators with thallium, pooled over methods from PBE and r²SCAN to hybrids and G₀W₀, it took 0.15 eV off the gap in the median, and up to 1.0. On this structure r²SCAN's gap is 1.71 eV, and its least direct gap is 1.76 eV. Here k is in the reciprocal axes of the conventional cell."]}, "run_times": {"this_calculation": ["The learned potential PET-MAD, first guess at the structure, which DFT may not use (34 atoms): 15 s on 4 vCPUs (Intel Xeon).", "r²SCAN single point, 2 runs (34 atoms): 35 s (60 k-points) and 44 s (18 k-points, spin-polarised) on 16 vCPUs (Intel Xeon).", "r²SCAN single point (34 atoms, 8 k-points): 11 s on 4 vCPUs (AMD EPYC).", "r²SCAN relaxation, 2 runs (34 atoms): 40 s (18 k-points, 9 steps) and 45 s (60 k-points, 2 steps) on 16 vCPUs.", "r²SCANh relaxation (34 atoms, 8 k-points, 9 steps): 1.9 min on 32 vCPUs (AMD EPYC).", "r²SCAN single point with band energies, 3 runs (34 atoms, 18 k-points): from 45 s (bands at 45 k-points) to 66 s (bands at 76 k-points) on 16 vCPUs (Intel Xeon), summing to 2.8 min.", "r²SCANh single point with band energies (34 atoms, 6 k-points, bands at 5 k-points): 32 s on 32 vCPUs (AMD EPYC).", "Together these used 2.8 vCPU-hours."]}}